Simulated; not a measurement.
{"molecule": "ZrCl3(OCH2CF3)", "what": "How trichloro(2,2,2-trifluoroethoxo)zirconium ionises, takes up an electron and breaks into ions, in the gas", "formula": "C2H2Cl3F3OZr", "ligands": {"OCH2CF3": "2,2,2-trifluoroethoxo"}, "about": "Each species is calculated as one molecule in vacuum, in its lowest form found. Molecules are chosen to fill series, and some have never been made.", "series": ["The ions of MCl3(OCH2CF3), in the gas", "The ions of ZrCl3X, in the gas", "Ions by the loss of Cl from MCl3(OCH2CF3), in the gas", "Ions by the loss of Cl from ZrCl3X, in the gas", "Ions by the loss of OCH2CF3 from MCl3(OCH2CF3), in the gas", "Ions by the loss of X from ZrCl3X, in the gas"], "method": {"program": "PySCF 2.15.1, with density fitting. Our own code converges most of its orbitals, by direct minimisation, moves the atoms, and does some of its sums in a faster order.", "structures": "Relaxed in ωB97X-D3(BJ) and def2-TZVP (def2-SVP on C and H past 12 atoms), with core potentials beyond Kr, and with diffuse s and p functions for an anion. Differences of its forces gave the harmonic vibrations. Hirshfeld's charges and spins rest on spherical, spin-restricted Hartree–Fock atoms in their ground configurations, with fractional fillings.", "search": "A neutral's shapes, conformers and spins were searched with the learned potential OrbMol-v2, and then with DFT. Each ion was relaxed in its likely spins, first in def2-SVP, from the neutral's structure, from forms that the potential proposed and, with up to 8 atoms, from stretched and bent ones. It's the lowest form that any start reached, even if its bonds changed. Other isomers weren't searched for, and may lie lower.", "energies": "Differences of single points on those structures, with all electrons and scalar relativity (X2C), in x2c-TZVPPall with diffuse s, p and d functions (on H, x2c-TZVPall with a diffuse s). Each electronic state is the lowest found in ωB97X-D3(BJ), and the other methods start from it. Open shells are unrestricted, and so is a singlet where that was found to lower it. The main method is ωB97M-V, whose VV10 term is added after convergence, and B2GP-PLYP is a double hybrid. Each species has the spin that is lowest in ωB97M-V, unless all three other functionals put another lower. PBE0, and r²SCAN more so, tend to spread a hole or an extra electron too widely, which makes such ions too stable. An anion counts only if it holds its electron, in ωB97M-V and at its own structure, since the energy of one that doesn't depends on the basis.", "shared_terms": "Every method's value includes the same spin–orbit shift, from two-component X2C with Boettger's screening, in a split-valence basis, with 30% exact and 70% non-collinear Slater exchange, whose spin part is scaled where a transition metal's spin would otherwise change. In tests that scaling itself lowered a state by up to 0.14 eV (2% of an ionisation energy), and which states had it isn't recorded. The shift can also miss much of a degenerate level's lowering, which matters most in small radicals of heavy metals. Adiabatic values and thresholds are for 0 K, with the same unscaled zero-point energies. Vertical ones have none. An affinity is positive where the anion lies below the neutral.", "neutrals_whose_search_was_refined_in_PBE0-D3(BJ)_in_dft": ["ZrCl3(OCH2CF3)", "ZrCl3", "OCH2CF3"]}, "checks_against_measurements": ["On 24 measured vertical ionisation energies of transition metals' compounds (d⁰ and d¹⁰ halides and oxides, metallocenes and two carbonyls), ωB97M-V is off by a mean of 0.22 eV (2.3%), which passes the limit of 5% that was set beforehand, as do its trends. It had no case like this one, so this counts as unchecked.", "On 23 measured adiabatic ionisation energies of transition metals' compounds (small oxides, carbonyls, Cp compounds and three monofluorides), ωB97M-V is off by a mean of 0.22 eV (2.9%), which passes the limit of 5% that was set beforehand, as do its trends. It had no case like this one, so this counts as unchecked.", "On 36 measured adiabatic electron affinities of transition metals' compounds (mostly oxides and carbonyls, with only two halides), ωB97M-V is off by a mean of 0.20 eV (9.8%), which passes the limit of 12% that was set beforehand, as do its trends. It had no case like this one, so this counts as unchecked.", "On 14 measured vertical detachment energies (two thirds of them of metal halides' closed-shell anions), ωB97M-V is off by a mean of 0.13 eV (2.7%), but that is too few to judge. It gave no value for 1 more. Its mean signed error is -2.0%, and its largest is 0.22 eV. Its differences between related molecules are 17% off, and 5 of the 5 that are clearly not zero have the right sign. The other methods' mean errors are PBE0-D3(BJ) 11.1% on 14, r²SCAN-D4 15.0% on 14, B2GP-PLYP-D3(BJ) 5.4% on 14, CCSD(T) 1.2% on 14.", "On 16 measured thresholds of dissociative ionisation (of halomethanes, three hydrides and three carbonyls), ωB97M-V is off by a mean of 0.25 eV (2.1%), which passes the limit of 3% that was set beforehand, as do its trends. It had no case like this one, so this counts as unchecked.", "Vertical affinities and the other thresholds have no check of their own."], "check_of_the_search": "120 of these molecules, of up to 25 atoms, were drawn at random and calculated again from other starts, with twice the search. Of 63 main-group ones, 59 kept their ionisation energies and adiabatic affinity within 0.05 eV (about 0.5% of an ionisation energy), and in 1 a value changed by over 0.2 eV or only one search found the ion. Of 57 with a transition metal, 54 kept their ionisation energies and adiabatic affinity within 0.05 eV (about 0.5% of an ionisation energy), and in none a value changed by over 0.2 eV or only one search found the ion.", "check_in_a_second_code": "Psi4 1.11 repeated ωB97M-V's single points for 56 small molecules drawn at random, from its own first guess and with no search for the electronic state. Of 99 adiabatic ionisation energies and affinities, 88 agree within 0.02 eV (about 0.2% of an ionisation energy, or 1% of an affinity), and 9 differ by over 0.1 eV. In 8 of those Psi4's total energies are the higher, as they would be if it stopped in a higher state. The median difference is 0.3 meV. ", "doubts": ["Some of these results are doubtful; see the notes after them."], "ionisation": {"vertical_ionisation_energy": {"eV": {"ωB97M-V": 11.68, "PBE0-D3(BJ)": 11.12, "r²SCAN-D4": 10.74, "B2GP-PLYP-D3(BJ)": 11.8}, "agreement": "They agree on its sign, and span 1.06 eV (9% of ωB97M-V's).", "of_which_eV": {"spin–orbit": -0.02}}, "adiabatic_ionisation_energy": {"the_ion_is": "rearranged", "eV": {"ωB97M-V": 10.57, "PBE0-D3(BJ)": 10.46, "r²SCAN-D4": 10.33, "B2GP-PLYP-D3(BJ)": 10.59}, "agreement": "They agree on its sign, and span 0.26 eV (2% of ωB97M-V's).", "of_which_eV": {"zero-point": 0.0, "spin–orbit": 0.0}}, "the_ion's_relaxation_from_the_neutral's_structure_in_ωB97M-V_eV": -1.12, "the_orbital_that_is_emptied_in_ωB97M-V": {"percent_on": {"Cl 3p": 50, "O 2p": 38, "H 1s": 7}, "rms_radius_Å": 2.4, "without_that_electron_it_is_a": "doublet"}, "notes": ["ZrCl3(OCH2CF3)⁺ has 1 new Zr–F contact at a bonding distance (2.27 Å).", "A spectrum is unlikely to show the adiabatic value, since that form is so unlike the neutral, and a barrier may lie between them.", "In the search's def2-SVP, the lowest form with the neutral's bonds is a doublet 0.4 eV higher, which may not be a minimum."]}, "attachment": {"vertical_electron_affinity": {"eV": {"ωB97M-V": 0.56, "PBE0-D3(BJ)": 0.53, "r²SCAN-D4": 0.43, "B2GP-PLYP-D3(BJ)": 0.39}, "agreement": "They agree on its sign, and span 0.17 eV (30% of ωB97M-V's).", "of_which_eV": {"spin–orbit": 0.01}}, "adiabatic_electron_affinity": {"eV": {"ωB97M-V": 1.37, "PBE0-D3(BJ)": 1.28, "r²SCAN-D4": 1.26, "B2GP-PLYP-D3(BJ)": 1.23}, "agreement": "They agree on its sign, and span 0.14 eV (10% of ωB97M-V's).", "of_which_eV": {"zero-point": 0.04, "spin–orbit": 0.0}}, "anion's_vertical_detachment_energy": {"eV": {"ωB97M-V": 2.35, "PBE0-D3(BJ)": 2.28, "r²SCAN-D4": 2.19, "B2GP-PLYP-D3(BJ)": 2.21}, "agreement": "They agree on its sign, and span 0.16 eV (7% of ωB97M-V's).", "of_which_eV": {"spin–orbit": 0.0}}, "the_ion's_relaxation_from_the_neutral's_structure_in_ωB97M-V_eV": -0.79, "the_extra_electron's_orbital_in_the_relaxed_anion_in_ωB97M-V": {"percent_on": {"Zr 4d": 69, "Zr 5s": 14, "Cl 3p": 9, "beyond the free atoms' filled and partly filled shells": 6}, "rms_radius_Å": 1.6, "without_that_electron_it_is_a": "singlet"}}, "breaking": {"a_threshold_is": "The least energy that an electron has to bring, for two parts at rest in their lowest forms. An ion can appear later than that, since no barrier or rate of breaking is calculated, and attachment happens only at the molecule's resonances, which aren't calculated either. A negative threshold means that the step gives out energy. To break a bond into neutrals or an ion pair, an electron usually has to excite the molecule first, which can take several eV more than the energy given. Only the breaks that are listed were calculated, and another, such as one within a ligand or the loss of H2 or HX, may need less.", "breaks": [{"parts": [{"species": "ZrCl2(OCH2CF3)", "name": "dichloro(2,2,2-trifluoroethoxo)zirconium", "spins": {"ZrCl2(OCH2CF3)": "doublet", "ZrCl2(OCH2CF3)⁺": "singlet", "ZrCl2(OCH2CF3)⁻": "singlet"}, "in_ωB97M-V_eV": {"adiabatic ionisation energy, to ZrCl2(OCH2CF3)⁺ (rearranged)": 6.85, "adiabatic electron affinity": 1.21}, "notes": ["ZrCl2(OCH2CF3)⁺ has 1 new Zr–F contact at a bonding distance (2.17 Å)."]}, {"species": "Cl", "name": "chlorine atom", "spins": {"Cl": "doublet", "Cl⁺": "triplet", "Cl⁻": "singlet"}, "in_ωB97M-V_eV": {"adiabatic ionisation energy": 12.99, "adiabatic electron affinity": 3.59}}], "thresholds": [{"bond dissociation energy at 0 K": "ZrCl3(OCH2CF3) → ZrCl2(OCH2CF3) + Cl", "eV": {"ωB97M-V": 4.94, "PBE0-D3(BJ)": 4.93, "r²SCAN-D4": 5.0, "B2GP-PLYP-D3(BJ)": 5.01}, "agreement": "They agree on its sign, and span 0.08 eV (2% of ωB97M-V's).", "of_which_eV": {"zero-point": -0.05, "spin–orbit": -0.04}}, {"dissociative ionisation": "e⁻ + ZrCl3(OCH2CF3) → ZrCl2(OCH2CF3)⁺ (rearranged) + Cl + 2 e⁻", "eV": {"ωB97M-V": 11.79, "PBE0-D3(BJ)": 11.8, "r²SCAN-D4": 11.75, "B2GP-PLYP-D3(BJ)": 11.84}, "agreement": "They agree on its sign, and span 0.09 eV (1% of ωB97M-V's).", "of_which_eV": {"zero-point": -0.04, "spin–orbit": -0.04}, "dissociation_energy_of_ZrCl3(OCH2CF3)⁺_into_these_in_ωB97M-V_eV": 1.22}, {"dissociative ionisation": "e⁻ + ZrCl3(OCH2CF3) → ZrCl2(OCH2CF3) + Cl⁺ + 2 e⁻", "eV": {"ωB97M-V": 17.93, "PBE0-D3(BJ)": 17.9, "r²SCAN-D4": 18.03, "B2GP-PLYP-D3(BJ)": 17.89}, "agreement": "They agree on its sign, and span 0.14 eV (1% of ωB97M-V's).", "of_which_eV": {"zero-point": -0.05, "spin–orbit": -0.01}, "dissociation_energy_of_ZrCl3(OCH2CF3)⁺_into_these_in_ωB97M-V_eV": 7.35}, {"dissociative attachment": "e⁻ + ZrCl3(OCH2CF3) → ZrCl2(OCH2CF3)⁻ + Cl", "eV": {"ωB97M-V": 3.73, "PBE0-D3(BJ)": 3.89, "r²SCAN-D4": 4.03, "B2GP-PLYP-D3(BJ)": 3.85}, "agreement": "They agree on its sign, and span 0.30 eV (8% of ωB97M-V's).", "of_which_eV": {"zero-point": -0.08, "spin–orbit": -0.04}, "dissociation_energy_of_ZrCl3(OCH2CF3)⁻_into_these_in_ωB97M-V_eV": 5.1}, {"dissociative attachment": "e⁻ + ZrCl3(OCH2CF3) → ZrCl2(OCH2CF3) + Cl⁻", "eV": {"ωB97M-V": 1.36, "PBE0-D3(BJ)": 1.41, "r²SCAN-D4": 1.43, "B2GP-PLYP-D3(BJ)": 1.5}, "agreement": "They agree on its sign, and span 0.14 eV (10% of ωB97M-V's).", "of_which_eV": {"zero-point": -0.05, "spin–orbit": 0.0}, "dissociation_energy_of_ZrCl3(OCH2CF3)⁻_into_these_in_ωB97M-V_eV": 2.73}, {"ion pair": "e⁻ + ZrCl3(OCH2CF3) → ZrCl2(OCH2CF3)⁺ (rearranged) + Cl⁻ + e⁻", "eV": {"ωB97M-V": 8.21, "PBE0-D3(BJ)": 8.28, "r²SCAN-D4": 8.18, "B2GP-PLYP-D3(BJ)": 8.33}, "agreement": "They agree on its sign, and span 0.15 eV (2% of ωB97M-V's).", "of_which_eV": {"zero-point": -0.04, "spin–orbit": 0.0}}]}, {"parts": [{"species": "ZrCl3", "name": "zirconium trichloride", "spins": {"ZrCl3": "doublet", "ZrCl3⁺": "singlet", "ZrCl3⁻": "singlet"}, "in_ωB97M-V_eV": {"adiabatic ionisation energy": 7.89, "adiabatic electron affinity": 1.42}}, {"species": "OCH2CF3", "name": "2,2,2-trifluoroethoxyl radical", "spins": {"OCH2CF3": "doublet", "OCH2CF3⁺": "singlet", "OCH2CF3⁻": "singlet"}, "in_ωB97M-V_eV": {"adiabatic ionisation energy, to OCH2CF3⁺ (rearranged)": 7.79, "adiabatic electron affinity": 2.45}, "notes": ["OCH2CF3⁺ has 1 stretched or broken C–C bond (2.43 Å) and 1 new O–C contact at a bonding distance (1.54 Å).", "In the search's def2-SVP, the lowest form with the neutral's bonds is a triplet 3.2 eV higher, which may not be a minimum."]}], "thresholds": [{"bond dissociation energy at 0 K": "ZrCl3(OCH2CF3) → ZrCl3 + OCH2CF3", "eV": {"ωB97M-V": 4.95, "PBE0-D3(BJ)": 4.83, "r²SCAN-D4": 4.83, "B2GP-PLYP-D3(BJ)": 5.12}, "agreement": "They agree on its sign, and span 0.29 eV (6% of ωB97M-V's).", "of_which_eV": {"zero-point": -0.13, "spin–orbit": 0.0}}, {"dissociative ionisation": "e⁻ + ZrCl3(OCH2CF3) → ZrCl3⁺ + OCH2CF3 + 2 e⁻", "eV": {"ωB97M-V": 12.84, "PBE0-D3(BJ)": 12.64, "r²SCAN-D4": 12.61, "B2GP-PLYP-D3(BJ)": 12.95}, "agreement": "They agree on its sign, and span 0.34 eV (3% of ωB97M-V's).", "of_which_eV": {"zero-point": -0.11, "spin–orbit": 0.0}, "dissociation_energy_of_ZrCl3(OCH2CF3)⁺_into_these_in_ωB97M-V_eV": 2.27}, {"dissociative ionisation": "e⁻ + ZrCl3(OCH2CF3) → ZrCl3 + OCH2CF3⁺ (rearranged) + 2 e⁻", "eV": {"ωB97M-V": 12.74, "PBE0-D3(BJ)": 12.78, "r²SCAN-D4": 12.78, "B2GP-PLYP-D3(BJ)": 12.91}, "agreement": "They agree on its sign, and span 0.17 eV (1% of ωB97M-V's).", "of_which_eV": {"zero-point": -0.06, "spin–orbit": 0.0}, "dissociation_energy_of_ZrCl3(OCH2CF3)⁺_into_these_in_ωB97M-V_eV": 2.17}, {"dissociative attachment": "e⁻ + ZrCl3(OCH2CF3) → ZrCl3⁻ + OCH2CF3", "eV": {"ωB97M-V": 3.53, "PBE0-D3(BJ)": 3.54, "r²SCAN-D4": 3.55, "B2GP-PLYP-D3(BJ)": 3.82}, "agreement": "They agree on its sign, and span 0.29 eV (8% of ωB97M-V's).", "of_which_eV": {"zero-point": -0.15, "spin–orbit": 0.0}, "dissociation_energy_of_ZrCl3(OCH2CF3)⁻_into_these_in_ωB97M-V_eV": 4.91}, {"dissociative attachment": "e⁻ + ZrCl3(OCH2CF3) → ZrCl3 + OCH2CF3⁻", "eV": {"ωB97M-V": 2.5, "PBE0-D3(BJ)": 2.5, "r²SCAN-D4": 2.47, "B2GP-PLYP-D3(BJ)": 2.63}, "agreement": "They agree on its sign, and span 0.16 eV (6% of ωB97M-V's).", "of_which_eV": {"zero-point": -0.15, "spin–orbit": 0.0}, "dissociation_energy_of_ZrCl3(OCH2CF3)⁻_into_these_in_ωB97M-V_eV": 3.87}, {"ion pair": "e⁻ + ZrCl3(OCH2CF3) → ZrCl3⁺ + OCH2CF3⁻ + e⁻", "eV": {"ωB97M-V": 10.39, "PBE0-D3(BJ)": 10.31, "r²SCAN-D4": 10.24, "B2GP-PLYP-D3(BJ)": 10.46}, "agreement": "They agree on its sign, and span 0.22 eV (2% of ωB97M-V's).", "of_which_eV": {"zero-point": -0.13, "spin–orbit": 0.0}}]}], "notes": ["In ωB97M-V the lowest dissociative ionisation here is e⁻ + ZrCl3(OCH2CF3) → ZrCl2(OCH2CF3)⁺ (rearranged) + Cl + 2 e⁻, at 11.79 eV. It's the lowest in the other methods too.", "Of the thresholds given, the lowest whose ion keeps its own bonds is e⁻ + ZrCl3(OCH2CF3) → ZrCl3⁺ + OCH2CF3 + 2 e⁻, at 12.84 eV.", "In ωB97M-V the lowest dissociative attachment here is e⁻ + ZrCl3(OCH2CF3) → ZrCl2(OCH2CF3) + Cl⁻, at 1.36 eV. It's the lowest in the other methods too."]}, "structures": [{"species": "ZrCl3(OCH2CF3)", "spin": "singlet", "in_ωB97X-D3(BJ)": {"parts": [{"part": "Zr", "count": 1, "Hirshfeld_charge_e": 0.7}, {"part": "Cl", "count": 3, "distances_Å": {"Zr–Cl": 2.326}, "Hirshfeld_charge_e": -0.18}, {"part": "OCH2CF3", "count": 1, "distances_Å": {"Zr–O": 1.888}, "Hirshfeld_charge_e": -0.15}], "angles_degrees": {"Cl–Zr–Cl": [110], "Cl–Zr–O": [108, 109]}, "zero_point_energy_eV": 1.406, "atoms_Å": "Zr 0.000 0.000 0.000; Cl 1.413 -1.624 -0.882; Cl -2.156 -0.850 0.264; Cl 0.824 0.764 2.044; F 0.720 0.829 -3.801; C 1.100 1.967 -3.201; F 2.295 1.747 -2.634; F 1.254 2.906 -4.148; C 0.074 2.430 -2.177; O -0.080 1.464 -1.189; H -0.873 2.600 -2.697; H 0.427 3.369 -1.743"}}, {"species": "ZrCl3(OCH2CF3)⁺", "spin": "doublet", "⟨S²⟩_in_ωB97M-V": 0.76, "starts_relaxed": {"by the learned potential": 24, "by DFT": 3}, "in_ωB97X-D3(BJ)": {"parts": [{"part": "Zr", "count": 1, "Hirshfeld_charge_e": 0.77, "Hirshfeld_spin": 0.0}, {"part": "Cl", "count": 1, "distances_Å": {"Zr–Cl": 2.453}, "Hirshfeld_charge_e": 0.07, "Hirshfeld_spin": 0.51}, {"part": "Cl", "count": 1, "distances_Å": {"Zr–Cl": 2.281}, "Hirshfeld_charge_e": -0.08, "Hirshfeld_spin": 0.0}, {"part": "Cl", "count": 1, "distances_Å": {"Zr–Cl": 2.424}, "Hirshfeld_charge_e": 0.08, "Hirshfeld_spin": 0.48}, {"part": "OCH2CF3", "count": 1, "distances_Å": {"Zr–O": 1.896}, "Hirshfeld_charge_e": 0.16, "Hirshfeld_spin": 0.0}], "angles_degrees": {"Cl–Zr–Cl": [65, 111, 122], "Cl–Zr–O": [109, 113, 123]}, "zero_point_energy_eV": 1.403, "atoms_Å": "Zr 0.000 0.000 0.000; Cl 2.442 -0.200 0.113; Cl -1.373 -1.697 0.662; Cl 1.033 1.071 1.914; F 0.190 -0.648 -2.166; C -0.130 0.427 -3.115; F 1.018 1.045 -3.280; F -0.503 -0.167 -4.209; C -1.202 1.268 -2.426; O -0.878 1.307 -1.057; H -2.178 0.803 -2.584; H -1.190 2.271 -2.857"}}, {"species": "ZrCl3(OCH2CF3)⁻", "spin": "doublet", "⟨S²⟩_in_ωB97M-V": 0.75, "starts_relaxed": {"by the learned potential": 24, "by DFT": 3}, "in_ωB97X-D3(BJ)": {"parts": [{"part": "Zr", "count": 1, "Hirshfeld_charge_e": 0.41, "Hirshfeld_spin": 0.85}, {"part": "Cl", "count": 2, "distances_Å": {"Zr–Cl": 2.434}, "Hirshfeld_charge_e": -0.34, "Hirshfeld_spin": 0.04}, {"part": "Cl", "count": 1, "distances_Å": {"Zr–Cl": 2.45}, "Hirshfeld_charge_e": -0.34, "Hirshfeld_spin": 0.04}, {"part": "OCH2CF3", "count": 1, "distances_Å": {"Zr–O": 1.989}, "Hirshfeld_charge_e": -0.37, "Hirshfeld_spin": 0.03}], "angles_degrees": {"Cl–Zr–Cl": [96, 100, 138], "Cl–Zr–O": [91, 100, 140]}, "zero_point_energy_eV": 1.366, "atoms_Å": "Zr 0.000 0.000 0.000; Cl -0.305 -1.909 1.479; Cl -0.988 0.876 -2.064; Cl -0.755 1.812 1.451; F 4.461 -0.284 -0.996; C 3.640 0.402 -1.815; F 4.336 0.633 -2.959; F 3.420 1.597 -1.242; C 2.355 -0.350 -2.125; O 1.620 -0.589 -0.993; H 2.662 -1.286 -2.612; H 1.803 0.257 -2.857"}}], "notes_on_the_results": {"doubts": ["The methods disagree on the spin of ZrCl3⁻: the triplet is lower in PBE0-D3(BJ), by up to 0.02 eV. The relaxed ZrCl3⁻ is taken as the singlet in every method.", "In the reference determinant of B2GP-PLYP-D3(BJ), ZrCl3⁻ is a mixture of spins (⟨S²⟩ is 0.62, against 0.00 for a pure singlet), which makes B2GP-PLYP-D3(BJ) less sure."]}, "run_times": ["ωB97X-D3(BJ) relaxations of a neutral species, with its vibrations, and its single points in four functionals and with spin–orbit coupling, and its ions at that structure, its Hartree–Fock orbitals and its dipole in small fields, in PySCF, 2 runs (11 to 12 atoms): 2,453 to 3,259 s each on 8 vCPUs (AMD EPYC).", "search over the ions' shapes, conformers and spins, with the learned potential OrbMol-v2, 4 runs (4 to 12 atoms): 20 to 55 s each on 4 vCPUs (AMD EPYC).", "ωB97X-D3(BJ) relaxations of a cation, with its vibrations, and its single points in four functionals and with spin–orbit coupling, in PySCF, 2 runs (11 to 12 atoms): 1,161 to 3,464 s each on 8 vCPUs (AMD EPYC).", "ωB97X-D3(BJ) relaxations of an anion, with its vibrations, and its single points in four functionals and with spin–orbit coupling, in PySCF, 2 runs (11 to 12 atoms): 2,012 to 3,303 s each on 8 vCPUs (AMD EPYC, Intel Xeon).", "search over shapes, conformers and spins, with the learned potential OrbMol-v2 (11 atoms): 29 s on 4 vCPUs (AMD EPYC).", "ωB97X-D3(BJ) relaxations of a neutral species, with its vibrations, and its single points in four functionals and with spin–orbit coupling, and its ions at that structure, its Hartree–Fock orbitals and its dipole in small fields, in PySCF, 3 runs (1 to 8 atoms): 20 to 949 s each on 4 vCPUs (AMD EPYC).", "ωB97X-D3(BJ) relaxations of a cation, with its vibrations, and its single points in four functionals and with spin–orbit coupling, in PySCF, 3 runs (1 to 8 atoms): 14 to 847 s each on 4 vCPUs (AMD EPYC).", "ωB97X-D3(BJ) relaxations of an anion, with its vibrations, and its single points in four functionals and with spin–orbit coupling, in PySCF, 3 runs (1 to 8 atoms): 13 to 1,141 s each on 4 vCPUs (AMD EPYC)."]}